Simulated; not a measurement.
{"formula": "Ta7Mo", "space_group": "Pmmm", "property": "relaxed structure and formation energy", "method": {"name": "r²SCAN", "program": "dft", "known_error": "On alloys and other crystals with few anions or none in our tests, it missed measured formation enthalpies by 0.05 eV per atom and volumes by 1.5% on average. Its competing phases and elements may have used any of our builds. Put on one zero, their energies agreed within 0.13 meV per atom in nine of ten, but about one magnetic run in fifty ended in another state."}, "notes": ["A learned potential took the relaxation's first steps, and DFT finished it. No distortion of lower symmetry was looked for, except any that an order of spins or orbitals brings, so the crystal may be unstable against one.", "The values with spin–orbit coupling rest on a further run, with no atom moved. All the others leave it out.", "The hull is built from a list of measured and predicted phases of these elements, in the same method. Most of those were relaxed by a learned potential and then loosely by DFT, which in a few left the potential's cell as it was.", "In our tests the cohesive energies of 22 transition metals missed by 0.4 eV per atom on average, and a compound carries its elements' errors in proportion.", "The states at the Fermi level are averaged over about 0.1 eV.", "A label such as Ta1 counts that element's sites, in the structure's order.", "The formation energy is relative to bcc Ta and bcc Mo."], "structure": {"cell": {"a": 3.28, "b": 4.656, "c": 9.272}, "sites": [["Ta", "1a", 0, 0, 0], ["Ta", "1c", 0, 0, 0.5], ["Ta", "1f", 0.5, 0.5, 0], ["Ta", "2r", 0, 0.5, 0.2612], ["Ta", "2s", 0.5, 0, 0.2462], ["Mo", "1h", 0.5, 0.5, 0.5]], "relaxed_in": "r²SCAN", "before_relaxation": {"source": "a calculated one from the Alexandria database", "space_group": "Pmmm", "cell": {"a": 3.295, "b": 4.665, "c": 9.308}, "sites": [["Ta", "1a", 0, 0, 0], ["Ta", "1c", 0, 0, 0.5], ["Ta", "1f", 0.5, 0.5, 0], ["Ta", "2r", 0, 0.5, 0.2602], ["Ta", "2s", 0.5, 0, 0.247], ["Mo", "1h", 0.5, 0.5, 0.5]]}}, "values": {"formation_energy_eV_per_atom": -0.049, "energy_above_hull_meV_per_atom": 18, "cohesive_energy_eV_per_atom": 7.71, "band_gap_eV": 0.0, "states_at_fermi_level_per_eV_per_atom": 1.03, "unenhanced_sommerfeld_coefficient_mJ_per_K2_per_mol_of_atoms": 2.42, "density_g_per_cm3": 15.98, "volume_Å3_per_atom": 17.7, "magnetic_order": "none", "formation_energy_with_spin_orbit_eV_per_atom": -0.051, "band_gap_with_spin_orbit_eV": 0.0, "states_at_fermi_level_with_spin_orbit_per_eV_per_atom": 1.05, "dimensions_of_bonding": 3, "is_polar": false, "nearest_neighbours_Å": {"Ta–Mo": 2.76, "Ta–Ta": 2.81}, "neighbours": {"Ta1": "14 Ta (8 at 2.81 to 2.85 and 6 at 3.28 to 3.36 Å)", "Ta2": "4 Mo at 2.85 Å and 10 Ta (4 at 2.87, 4 at 3.21 and 2 at 3.28 Å)", "Ta3": "14 Ta at 2.85 to 3.28 Å", "Ta4": "2 Mo at 2.76 Å and 12 Ta at 2.85 to 3.36 Å", "Ta5": "12 Ta (8 at 2.81 to 2.87 and 4 at 3.26 to 3.28 Å) and 2 Mo at 3.31 Å", "Mo": "12 Ta (4 at 2.76, 4 at 2.85 and 4 at 3.31 Å) and 2 Mo at 3.28 Å"}, "lowest_mixture_of_other_formulas": [{"formula": "Ta", "space_group": "P-42_1m", "share_of_atoms": 0.562, "formation_energy_eV_per_atom": -0.01, "lies_below_the_elements_reference": true, "structure_is_from": "the Materials Project"}, {"formula": "Ta5Mo2", "space_group": "C2/m", "share_of_atoms": 0.438, "formation_energy_eV_per_atom": -0.141, "structure_is_from": "Alexandria"}], "energy_above_that_mixture_meV_per_atom": 18}, "notes_on_the_results": {"notes": ["Another structure of this formula, one from Alexandria in space group Cmmm, lies 1 meV per atom below the crystal, which counts as a tie, and has nearly the same volume.", "No lower state came from starting with parallel or opposed spins."]}, "run_times": {"relaxation_and_ground_state": ["The learned potential PET-MAD, first guess at the structure, which DFT may not use (8 atoms): 14 s on 4 vCPUs (AMD EPYC).", "r²SCAN single point, 24 runs (8 atoms): from 10 s (216 k-points, light settings) to 43 s (216 k-points, spin-polarised, light settings) on 4 vCPUs (Intel Xeon), summing to 9.7 min.", "r²SCAN relaxation, 2 runs (8 atoms, 5 steps): 6 s (252 k-points) and 7 s (616 k-points) on 16 vCPUs (AMD EPYC).", "r²SCAN single point with band energies (8 atoms, 288 k-points, bands at 269 k-points): 4 s on 16 vCPUs (AMD EPYC).", "r²SCAN single point with density of states (8 atoms, 180 k-points, 1,440-point k-mesh for the density of states): 6 s on 16 vCPUs (AMD EPYC).", "r²SCAN+SOC single point with density of states (8 atoms, 180 k-points, 1,440-point k-mesh for the density of states): 17 s on 16 vCPUs (AMD EPYC).", "Together these used 51 vCPU-minutes."]}}